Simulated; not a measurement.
{"formula": "RbTiBr3", "space_group": "P-1", "property": "lattice thermal conductivity", "of": {"temperature_K": 300}, "method": {"name": "the phonons' Boltzmann equation by relaxation times, with three-phonon and isotope scattering but none by spins, and wave-like tunnelling between branches, on forces from r²SCAN+U+rVV10", "program": "The DFT code and phono3py 4.13, with our own scripts for the force constants", "known_error": "In our tests near 300 K, some in PBEsol, crystals that were too anharmonic for this method or had imaginary modes came out at 0.3 to 4 times the measured value."}, "notes": ["The crystal is taken as perfectly ordered, and any mixing of its elements on one kind of site, as in a solid solution, would usually lower the conductivity, and greatly if their masses differ widely.", "The forces are those of the antiferromagnetic state that was calculated, at 0 K. Heat that the spins carry is left out, and so is their scattering of phonons. That scattering would lower the lattice's part, above all where the spins are disordered. In our test at 300 K, MnF₂, MnO and MnTe, and NiO and Fe₂O₃ with a U, came out at 0.7 to 1.4 times their measured conductivities, but Cr₂O₃ at 3.4 times.", "An element's sites are numbered in the order in which the structure lists them.", "Wavevectors q are in the reciprocal axes of the conventional cell.", "The remaining notes are on the crystal's structure and ground state.", "In our tests on five chlorides and bromides, the gap in r²SCAN with a U was up to 1.5 eV too narrow.", "r²SCAN+U+rVV10 can choose the wrong magnetic order, or give one to a crystal that really has none.", "With a U, an order of the d orbitals can distort a crystal far more than it really does."], "caution": "Some of these results are doubtful; see the notes after them.", "structure": {"cell": {"a": 6.451, "b": 7.447, "c": 7.452, "alpha": 60.03, "beta": 84.05, "gamma": 85.25}, "sites": [["Rb", "2i", 0.2453, 0.3397, 0.3326], ["Ti", "1a", 0, 0, 0], ["Ti", "1d", 0.5, 0, 0], ["Br", "2i", 0.222, 0.8349, 0.3359], ["Br", "2i", 0.237, 0.3357, 0.8322], ["Br", "2i", 0.2905, 0.8312, 0.8318]], "relaxed_in": "r²SCAN+U+rVV10 (U = 1.4 eV on Ti)", "starting_structure": "a calculated one from the Materials Project"}, "values": {"conductivity_W_per_m_K": null}, "ground_state": {"method": "r²SCAN+U+rVV10", "program": "dft", "energy_above_hull_meV_per_atom": 0, "magnetic_order": "antiferromagnetic"}, "notes_on_the_results": {"notes": ["Those differ slightly, which adds to the error of any difference between the runs, and can by itself fail a check.", "The conductivity isn't settled, since the fitted force constants give imaginary phonons, among them a long sound wave of 0.8i cm⁻¹ at q = (1/12, 0, 0) (in the Brillouin zone of P-1), with 65% of its kinetic energy on Br (22% on Br2 and 22% on Br1), 22% on Rb and 13% on Ti, which may be the fit's error or a real instability.", "With the imaginary modes simply left out, phono3py gives 0.59 W/(m K) at 300 K, as a mean over directions, with principal values from 0.31 to 1.1. That is by relaxation times and tunnelling, and without four-phonon scattering. It may be far off, and counts as no value. In our test in DFT, five real crystals with modes of up to 110i cm⁻¹ came out at 0.3 to 1.9 times their measured conductivities.", "In its harmonic spectrum, by frozen waves, a mode at Γ or on the zone's boundary is too soft, beside the calculation's noise, to be sure of its frequency or that it's real.", "The remaining notes are on the crystal's structure and ground state.", "The crystal's relaxation began in space group P6_3/mmc with 10 atoms in the primitive cell, and didn't keep that symmetry."]}, "run_times": {"this_property": ["Drawing of randomly displaced supercells: 2 s on 4 vCPUs (AMD EPYC).", "r²SCAN+U+rVV10 single point, 8 runs (spin-polarised): from 23 min (100 atoms, 1 k-point) to 48 min (80 atoms, 2 k-points) on 16 vCPUs (AMD EPYC), summing to 4.1 h.", "r²SCAN+U+rVV10 single point, 6 runs (100 atoms, spin-polarised): from 30 min (2 k-points) to 69 min (4 k-points) on 32 vCPUs, summing to 4.5 h.", "r²SCAN+U+rVV10 single point, 60 runs (spin-polarised): from 32 s (60 atoms, 2 k-points) to 14 min (100 atoms, 4 k-points) on 16 vCPUs, summing to 3.7 h.", "r²SCAN+U+rVV10 single point, with its SCF unconverged, 6 runs (100 atoms, spin-polarised): from 19 min (2 k-points) to 42 min (4 k-points) on 16 vCPUs (AMD EPYC), summing to 2.5 h.", "PBEsol+U single point, 4 runs (20 atoms, spin-polarised): from 16 s (12 k-points, light settings) to 53 s (18 k-points) on 4 vCPUs (AMD EPYC), summing to 1.9 min.", "PBEsol+U single point (20 atoms, 72 k-points, spin-polarised): 51 s on 16 vCPUs (AMD EPYC).", "PBEsol+U search for the lowest filling of the orbitals, 2 runs (20 atoms, 4 k-points, spin-polarised, light settings): 32 to 89 s each on 4 vCPUs (AMD EPYC).", "PBEsol+U relaxation (20 atoms, 18 k-points, spin-polarised, 6 steps): 27 s on 16 vCPUs (AMD EPYC).", "PBEsol+U single point with band energies, 2 runs (20 atoms, 72 k-points, spin-polarised): 31 s (bands at 37 k-points) and 45 s (bands at 72 k-points) on 16 vCPUs (AMD EPYC).", "PBEsol+U DFPT permittivity and Born charges with their ground state (20 atoms, 18 k-points, further k-points of its own for the field's response, spin-polarised): 2.7 min on 16 vCPUs (AMD EPYC).", "phono3py, harmonic phonons, after a fit of force constants to given forces (10 atoms, 891 q-points): 2.0 min on 16 vCPUs (AMD EPYC).", "phono3py, phonon Boltzmann transport by relaxation times with three-phonon scattering, after a fit of force constants to given forces (10 atoms, 891 q-points): 8.7 min on 16 vCPUs (AMD EPYC).", "Together these used 311 vCPU-hours."]}}